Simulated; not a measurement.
{"formula": "MgAgSn2", "space_group": "P4/mmm", "property": "Mössbauer parameters", "of": {"nucleus": "119Sn"}, "method": {"name": "r²SCAN", "program": "dft", "known_error": "In our tests its isomer shifts missed 27 measured ones by 0.12 mm/s on average, and its splittings were typically a quarter off, and too large for tin(II)."}, "notes": ["The parameters are for atoms at rest. Velocities are for the γ ray of 23.87 keV. The splitting has the sign of eQVzz, for the excited level's tabulated quadrupole moment Q of −132 mb (Stone, IAEA, INDC(NDS)-0833, 2021).", "The isomer shift is against CaSnO₃ or SnO₂, from the density at the nucleus by a straight line that is fitted to the measured shifts of 27 sites. How well it ranks similar crystals hasn't been tested.", "Spin–orbit coupling is left out, which can move the gradients at and beside Sn. In our tests it moved some heavy elements' by next to nothing, and Bi's in Bi₂Se₃ by over half.", "The remaining notes are on the crystal's structure and ground state.", "r²SCAN puts grey tin, the reference for Sn, about 0.1 eV per atom too far below white tin, the metal (against the real difference in Mehl et al., arXiv:2010.07168). So a metal's formation energy can be about 0.1 eV too high for each Sn atom, as our fit to measured intermetallics also finds, with a wide scatter. That changes its energy above the hull only where elemental Sn is a competing phase."], "structure": {"cell": {"a": 4.566, "c": 4.312}, "sites": [["Mg", "1a", 0, 0, 0], ["Ag", "1c", 0.5, 0.5, 0], ["Sn", "2e", 0, 0.5, 0.5]], "relaxed_in": "r²SCAN", "starting_structure": "a calculated one from the Alexandria database"}, "values": {"sites": {"Sn": {"isomer_shift_mm_per_s": 2.56, "quadrupole_splitting_mm_per_s": -0.67, "Vzz_1e21_V_per_m2": 7.93, "asymmetry": 0.4, "Vzz_axis": "at right angles to c"}}}, "ground_state": {"method": "r²SCAN", "program": "dft", "energy_above_hull_meV_per_atom": 149, "magnetic_order": "none"}, "notes_on_the_results": {"notes": ["By Löwdin's projections, Sn's valence shell holds 1.71 s and 3.05 p electrons, of which the p orbital along the axis of Vzz holds 0.88 electrons, and the two across it 1.09 each on average. These counts move charge from anions to cations, so they compare only between sites with like neighbours, and to about 0.03 electron. In our tests such counts followed large changes of a gradient, but not always those of about 10%. In a few test crystals an s electron was worth about +3.6 mm/s of shift, and a p electron −0.4."]}, "run_times": {"this_property": ["r²SCAN single point with electric field gradients (4 atoms, 11,016 k-points): 13 s on 16 vCPUs (AMD EPYC).", "r²SCAN single point with electric field gradients (4 atoms, 4,212 k-points): 18 s on 4 vCPUs (AMD EPYC).", "r²SCAN single point (4 atoms, 2,200 k-points): 12 s on 4 vCPUs (AMD EPYC).", "Together these used 5.5 vCPU-minutes."]}}